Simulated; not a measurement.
{"formula": "La2In3Al2", "space_group": "C2/m", "property": "optical response and colour of a metal", "method": {"name": "r²SCAN", "program": "dft", "known_error": "In our tests on 21 metals, its reflectance near 633 nm missed the measured one by 4 percentage points in the median, but by 19 to 28 in copper, TiN and AuAl₂, and in an earlier test by 38 in VN."}, "notes": ["The spectrum is that of independent particles, without local fields or spin–orbit coupling. The free electrons' damping isn't calculated, but taken as 0.1 eV. The transitions between bands are smeared by 0.1 eV, and their lifetimes, which would smooth peaks and dips, are left out.", "A reflectance is a flat surface's at normal incidence, and the colour is that of its mirror reflection in daylight. They and ε are means over polarisations. The film is free-standing and has that mean ε, and the sunlight is AM1.5G. The sphere is far smaller than the wavelength, and a value for a range is a mean over photon energy.", "r²SCAN misplaces the f levels of La, so the transitions from or to them are unreliable.", "The lowest plasmon is taken as the first energy at which ε₁ rises through zero with an ε₂ under 2, or under 5 if that zero is sharp. The strongest peak of energy loss can lie far higher. Over 8 eV ε₁ often grazes zero, so the plasmon can be many eV wide, and another zero could have counted. Its energy hasn't been tested against measurement."], "structure": {"cell": {"a": 11.294, "b": 4.544, "c": 7.525, "beta": 110.35}, "sites": [["La", "4i", 0.35, 0, 0.2137], ["In", "2a", 0, 0, 0], ["In", "4i", 0.1088, 0, 0.4374], ["Al", "4i", 0.3483, 0, 0.7573]], "relaxed_in": "r²SCAN", "starting_structure": "a calculated one from the Alexandria database"}, "values": {"unscreened_plasma_energy_of_free_electrons_eV": 3.54, "least_unscreened_plasma_energy_over_polarisations_eV": 2.43, "polarisation_of_plasmon_and_onset": "in the direction in which the crystal conducts best", "lowest_plasmon_eV": 12.11, "interband_onset_eV": null, "reflectance_percent": {"450 nm": 60, "550 nm": 61, "633 nm": 60, "650 nm": 60}, "permittivity_at_633_nm": {"ε1": -1.4, "ε2": 26}, "interband_ε2": {"0.5 eV": 56, "0.75 eV": 38, "1 eV": 37, "1.25 eV": 35, "1.5 eV": 31, "2 eV": 26, "3 eV": 15, "5 eV": 7.0}, "plasmonic_quality_−ε1/ε2_at_633_nm": 0.05, "colour_CIELAB": {"L*": 82, "a*": -1, "b*": 0, "C*": 1}, "sunlight_absorbed_by_an_opaque_piece_percent": 39, "daylight_through_a_10_nm_film_percent": 17, "width_of_hyperbolic_range_eV": 0.0, "absorption_of_a_small_sphere_in_water_um2_per_um3": {"400 to 700 nm": 13, "700 to 1350 nm": 3.9}, "mean_interband_ε2_from_800_to_2500_nm": 38}, "ground_state": {"method": "r²SCAN", "program": "dft", "energy_above_hull_meV_per_atom": 77, "magnetic_order": "none"}, "notes_on_the_results": {"notes": ["The free electrons' plasma energy is 3.54 eV (4.1 at 46° from c, 3.9 along b and 2.4 at 25° from a). The plasmon is given for light polarised in the direction in which the crystal conducts best. With the transitions between bands, the lowest plasmon lies at 12.11 eV, where that polarisation's ε₁ rises through zero and ε₂, with the free electrons' part, is 0.20.", "For light polarised in the direction in which the crystal conducts best, the ε₂ of the transitions between bands is already over 1 at 0.3 eV, the lowest energy that is looked at, so no onset is given. A clear window, in which it stays under 1 just above the plasmon, is looked for only where the plasmon lies under 5 eV.", "At 633 nm, by axis, ε is −8.5 + 23i at 45° from c, −1.4 + 27i along b and 5.7 + 29i at 25° from a. Depending on the polarisation, the reflectance runs from 57 to 64%, a contrast of 7 points.", "The absorption of a small sphere of it in water has no strong, clear peak between 0.5 and 5 eV, but rises to 69 μm² per μm³ by 5 eV. The sphere's plasmon needs ε₁ near −3.5 and a small ε₂.", "From 0.43 eV to 2.19 eV, ε₁ is negative for one polarisation and positive for another. But to count as hyperbolic it has to be larger in size than ε₂ in both, and no such range is 0.05 eV wide. Within that stretch it comes nearest at 1.40 eV, where ε is −16 + 36i at 45° from c and 14 + 30i at 25° from a."]}, "run_times": {"this_property": ["r²SCAN single point with independent-particle optics (7 atoms, 392 k-points, 196-point k-mesh for the optics, 110 bands, k·p interpolation between the k-points): 85 s on 4 vCPUs (AMD EPYC)."]}}